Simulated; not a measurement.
{"series": "In adatoms at steps of Pd", "what_changes": "the step", "about": "These values are gathered from the members' own records, and the series may have further members that aren't given here. A pair of members is compared in the methods that have both. The methods disagree on it if two put it in opposite orders, each by more than any stated margin, and it's otherwise too close to tell if one is within that margin. Signs are counted likewise. A percentage is null where the mean size is within the margin. Agreement between methods doesn't show that they're right.", "quantities": [{"quantity": "barrier for hopping along the step's foot, in eV", "methods_and_checks": ["Plane-wave PAW in the DFT code. Sites and paths were searched on a learned potential that was corrected to each member's first method, and were converged in every semilocal one, while any hybrid's values are single points. The steps lie only four to six rows apart, and wider terraces weren't tried. That, the slab's thinness and its k-mesh can each move a small value by a large part of itself. A barrier for hopping is the highest saddle on the lowest route that was found from the adatom's lowest site to a copy of it, less that site's energy. Against 5 measured barriers along steps, r²SCAN+rVV10's median error is 35% (0.27 eV), and against 10 measured Ehrlich–Schwoebel barriers it is 0.15 eV (120% of their mean size), with 0.68 eV the worst. PBEsol's are 39% and 136%, and RPBE's 30% and 98%. Always guessing the median measured value would err by 18% and 0.05 eV (44%), so both miss our marks. It was noticed afterwards that one measured descent probably counts from a trap at the step's brink. Counted so, r²SCAN+rVV10's median error falls to 0.10 eV (85%), which still misses. Real steps have kinks, at which descent can be easier."], "members": [{"member": "a B step (with a triangular microfacet) of Pd(111)", "note": "Its own record lists a doubt.", "PBEsol": 0.367, "r²SCAN+rVV10": 0.372, "RPBE": 0.284}, {"member": "a close-packed step of Pd(100)", "note": "Its own record lists a doubt.", "PBEsol": 0.395, "r²SCAN+rVV10": 0.403, "RPBE": 0.32}, {"member": "an A step (with a square microfacet) of Pd(111)", "note": "Its own record lists a doubt.", "PBEsol": 0.34, "r²SCAN+rVV10": 0.314, "RPBE": 0.268}], "agreement": {"margin": 0.02, "all methods": {"on_each_member's_sign": {"agree": 3, "disagree": 0}, "on_each_pair's_order": {"agree": 2, "disagree": 0, "too_close_to_tell": 1}}, "r²SCAN+rVV10 against PBEsol": {"on_each_member's_sign": {"agree": 3, "disagree": 0}, "on_each_pair's_order": {"agree": 3, "disagree": 0}, "mean_difference": -0.00433, "mean_absolute_difference_as_percent_of_the_mean_size": 3.5, "mean_absolute_difference_in_changes_between_members_as_percent_of_their_mean_size": 61.8}, "RPBE against PBEsol": {"on_each_member's_sign": {"agree": 3, "disagree": 0}, "on_each_pair's_order": {"agree": 2, "disagree": 0, "too_close_to_tell": 1}, "mean_difference": -0.0767, "mean_absolute_difference_as_percent_of_the_mean_size": 20.9, "mean_absolute_difference_in_changes_between_members_as_percent_of_their_mean_size": 20.0}}}, {"quantity": "Ehrlich–Schwoebel barrier, by a hop, in eV", "methods_and_checks": ["Plane-wave PAW in the DFT code. Sites and paths were searched on a learned potential that was corrected to each member's first method, and were converged in every semilocal one, while any hybrid's values are single points. The steps lie only four to six rows apart, and wider terraces weren't tried. That, the slab's thinness and its k-mesh can each move a small value by a large part of itself. An Ehrlich–Schwoebel barrier is the descent's saddle less that of the terrace's hop. Against 5 measured barriers along steps, r²SCAN+rVV10's median error is 35% (0.27 eV), and against 10 measured Ehrlich–Schwoebel barriers it is 0.15 eV (120% of their mean size), with 0.68 eV the worst. PBEsol's are 39% and 136%, and RPBE's 30% and 98%. Always guessing the median measured value would err by 18% and 0.05 eV (44%), so both miss our marks. It was noticed afterwards that one measured descent probably counts from a trap at the step's brink. Counted so, r²SCAN+rVV10's median error falls to 0.10 eV (85%), which still misses. Real steps have kinks, at which descent can be easier."], "members": [{"member": "a B step (with a triangular microfacet) of Pd(111)", "note": "Its own record lists a doubt.", "PBEsol": 0.364, "r²SCAN+rVV10": 0.392, "RPBE": 0.27}, {"member": "a close-packed step of Pd(100)", "note": "Its own record lists a doubt.", "PBEsol": 0.228, "r²SCAN+rVV10": 0.285, "RPBE": 0.169}, {"member": "an A step (with a square microfacet) of Pd(111)", "note": "Its own record lists a doubt.", "PBEsol": 0.373, "r²SCAN+rVV10": 0.402, "RPBE": 0.276}], "agreement": {"margin": 0.02, "all methods": {"on_each_member's_sign": {"agree": 3, "disagree": 0}, "on_each_pair's_order": {"agree": 2, "disagree": 0, "too_close_to_tell": 1}}, "r²SCAN+rVV10 against PBEsol": {"on_each_member's_sign": {"agree": 3, "disagree": 0}, "on_each_pair's_order": {"agree": 2, "disagree": 0, "too_close_to_tell": 1}, "mean_difference": 0.038, "mean_absolute_difference_as_percent_of_the_mean_size": 11.8, "mean_absolute_difference_in_changes_between_members_as_percent_of_their_mean_size": 20.0}, "RPBE against PBEsol": {"on_each_member's_sign": {"agree": 3, "disagree": 0}, "on_each_pair's_order": {"agree": 2, "disagree": 0, "too_close_to_tell": 1}, "mean_difference": -0.0833, "mean_absolute_difference_as_percent_of_the_mean_size": 25.9, "mean_absolute_difference_in_changes_between_members_as_percent_of_their_mean_size": 26.2}}}, {"quantity": "Ehrlich–Schwoebel barrier, by exchange, in eV", "methods_and_checks": ["Plane-wave PAW in the DFT code. Sites and paths were searched on a learned potential that was corrected to each member's first method, and were converged in every semilocal one, while any hybrid's values are single points. The steps lie only four to six rows apart, and wider terraces weren't tried. That, the slab's thinness and its k-mesh can each move a small value by a large part of itself. An Ehrlich–Schwoebel barrier is the descent's saddle less that of the terrace's hop. Against 5 measured barriers along steps, r²SCAN+rVV10's median error is 35% (0.27 eV), and against 10 measured Ehrlich–Schwoebel barriers it is 0.15 eV (120% of their mean size), with 0.68 eV the worst. PBEsol's are 39% and 136%, and RPBE's 30% and 98%. Always guessing the median measured value would err by 18% and 0.05 eV (44%), so both miss our marks. It was noticed afterwards that one measured descent probably counts from a trap at the step's brink. Counted so, r²SCAN+rVV10's median error falls to 0.10 eV (85%), which still misses. Real steps have kinks, at which descent can be easier."], "members": [{"member": "a B step (with a triangular microfacet) of Pd(111)", "note": "Its own record lists a doubt.", "PBEsol": 0.307, "r²SCAN+rVV10": 0.282, "RPBE": 0.295}, {"member": "a close-packed step of Pd(100)", "note": "Its own record lists a doubt.", "PBEsol": 0.176, "r²SCAN+rVV10": 0.187, "RPBE": 0.198}, {"member": "an A step (with a square microfacet) of Pd(111)", "note": "Its own record lists a doubt.", "PBEsol": 0.468, "r²SCAN+rVV10": 0.43, "RPBE": 0.43}], "agreement": {"margin": 0.02, "all methods": {"on_each_member's_sign": {"agree": 3, "disagree": 0}, "on_each_pair's_order": {"agree": 3, "disagree": 0}}, "r²SCAN+rVV10 against PBEsol": {"on_each_member's_sign": {"agree": 3, "disagree": 0}, "on_each_pair's_order": {"agree": 3, "disagree": 0}, "mean_difference": -0.0173, "mean_absolute_difference_as_percent_of_the_mean_size": 7.8, "mean_absolute_difference_in_changes_between_members_as_percent_of_their_mean_size": 16.8}, "RPBE against PBEsol": {"on_each_member's_sign": {"agree": 3, "disagree": 0}, "on_each_pair's_order": {"agree": 3, "disagree": 0}, "mean_difference": -0.00933, "mean_absolute_difference_as_percent_of_the_mean_size": 7.6, "mean_absolute_difference_in_changes_between_members_as_percent_of_their_mean_size": 20.5}}}, {"quantity": "energy at the step's foot, from the terrace, in eV", "methods_and_checks": ["Plane-wave PAW in the DFT code. Sites and paths were searched on a learned potential that was corrected to each member's first method, and were converged in every semilocal one, while any hybrid's values are single points. The steps lie only four to six rows apart, and wider terraces weren't tried. That, the slab's thinness and its k-mesh can each move a small value by a large part of itself. It is negative where the step's foot binds the adatom more strongly than the terrace does. It wasn't checked against measurements."], "members": [{"member": "a B step (with a triangular microfacet) of Pd(111)", "note": "Its own record lists a doubt.", "PBEsol": -0.757, "r²SCAN+rVV10": -0.777, "RPBE": -0.537}, {"member": "a close-packed step of Pd(100)", "note": "Its own record lists a doubt.", "PBEsol": -0.447, "r²SCAN+rVV10": -0.421, "RPBE": -0.317}, {"member": "an A step (with a square microfacet) of Pd(111)", "note": "Its own record lists a doubt.", "PBEsol": -0.825, "r²SCAN+rVV10": -0.808, "RPBE": -0.583}], "agreement": {"margin": 0.02, "all methods": {"on_each_member's_sign": {"agree": 3, "disagree": 0}, "on_each_pair's_order": {"agree": 3, "disagree": 0}}, "r²SCAN+rVV10 against PBEsol": {"on_each_member's_sign": {"agree": 3, "disagree": 0}, "on_each_pair's_order": {"agree": 3, "disagree": 0}, "mean_difference": 0.00767, "mean_absolute_difference_as_percent_of_the_mean_size": 3.1, "mean_absolute_difference_in_changes_between_members_as_percent_of_their_mean_size": 12.2}, "RPBE against PBEsol": {"on_each_member's_sign": {"agree": 3, "disagree": 0}, "on_each_pair's_order": {"agree": 3, "disagree": 0}, "mean_difference": 0.197, "mean_absolute_difference_as_percent_of_the_mean_size": 29.2, "mean_absolute_difference_in_changes_between_members_as_percent_of_their_mean_size": 29.6}}}, {"quantity": "adsorption energy at the step's foot, in eV", "methods_and_checks": ["Plane-wave PAW in the DFT code. Sites and paths were searched on a learned potential that was corrected to each member's first method, and were converged in every semilocal one, while any hybrid's values are single points. The steps lie only four to six rows apart, and wider terraces weren't tried. That, the slab's thinness and its k-mesh can each move a small value by a large part of itself. An adsorption energy is from the clean slab and the free atom, and is negative where the atom binds. Against 26 measured adsorption energies of metal atoms, nearly all on metals, r²SCAN+rVV10's median error is 26% (0.53 eV; always guessing the measured median gives 15%), and it binds too strongly in 21. That misses our mark of 10%."], "members": [{"member": "a B step (with a triangular microfacet) of Pd(111)", "note": "Its own record lists a doubt.", "PBEsol": -4.728, "r²SCAN+rVV10": -4.721, "RPBE": -3.627}, {"member": "a close-packed step of Pd(100)", "note": "Its own record lists a doubt.", "PBEsol": -4.819, "r²SCAN+rVV10": -4.796, "RPBE": -3.699}, {"member": "an A step (with a square microfacet) of Pd(111)", "note": "Its own record lists a doubt.", "PBEsol": -4.826, "r²SCAN+rVV10": -4.769, "RPBE": -3.693}], "agreement": {"margin": 0.02, "all methods": {"on_each_member's_sign": {"agree": 3, "disagree": 0}, "on_each_pair's_order": {"agree": 2, "disagree": 0, "too_close_to_tell": 1}}, "r²SCAN+rVV10 against PBEsol": {"on_each_member's_sign": {"agree": 3, "disagree": 0}, "on_each_pair's_order": {"agree": 2, "disagree": 0, "too_close_to_tell": 1}, "mean_difference": 0.029, "mean_absolute_difference_as_percent_of_the_mean_size": 0.6, "mean_absolute_difference_in_changes_between_members_as_percent_of_their_mean_size": 51.0}, "RPBE against PBEsol": {"on_each_member's_sign": {"agree": 3, "disagree": 0}, "on_each_pair's_order": {"agree": 2, "disagree": 0, "too_close_to_tell": 1}, "mean_difference": 1.12, "mean_absolute_difference_as_percent_of_the_mean_size": 23.3, "mean_absolute_difference_in_changes_between_members_as_percent_of_their_mean_size": 32.7}}}]}